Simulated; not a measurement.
{"series": "Ru(cyclo[C(CHCH3)CHCHCHCHCH])(CH2CHCHCH2)* → Ru(CH2CHCHCH2)* + cyclo[C(CHCH3)CHCHCHCHCH]*, on the clean faces of conductors", "what_changes": "the face", "about": "These values are gathered from the members' own records, and the series may have further members that aren't given here. A pair of members is compared in the methods that have both. The methods disagree on it if two put it in opposite orders, each by more than any stated margin, and it's otherwise too close to tell if one is within that margin. Signs are counted likewise. A percentage is null where the mean size is within the margin. Agreement between methods doesn't show that they're right.", "quantities": [{"quantity": "the reaction's energy, in eV", "methods_and_checks": ["Plane-wave PAW DFT. rev-vdW-DF2 made the structures and vibrations, from starts that learned potentials proposed, and r²SCAN+rVV10, optB88-vdW and RPBE are single points on those structures. optB88-vdW is close kin to rev-vdW-DF2, so their agreement shows little, and RPBE has no dispersion, so it binds large fragments too weakly. A star marks what is adsorbed. Each fragment is alone in its cell on a clean face, where a film that grows is crowded and rough. Energies are electronic, with no zero-point energy unless they say so. Against 9 binding energies of H, O and small molecules on Ru, Rh and Ir, derived from measurements, the mean absolute error was 0.33 eV (29% of the mean size) in rev-vdW-DF2, 0.49 (43%) in r²SCAN+rVV10, 0.33 (29%) in optB88-vdW and 0.29 (25%) in RPBE. In rev-vdW-DF2, all of them were too strong. RPBE's error is mostly that of NH₃ and two alkanes, which it binds too weakly or not at all. In rev-vdW-DF2, 7 differences between them of over 0.2 eV (0.61 on average) were 25% off, and 100% had the right sign. So rev-vdW-DF2 missed our pass mark (0.2 eV and 25%, with differences under 50% off and 85% right in sign). Trends between faces are barely tested. No measured case had a halogen, a precursor or a large ligand, or was on Mo or a compound. In all 26 whole reactions that were checked against tabulated enthalpies (of metal halides, carbonyls and RuO₄), all four methods put the way from the gaseous precursor to the film too far uphill, by a mean 1.6 to 1.9 eV a molecule (47% to 57% of the mean size). Their spread doesn't show this error, and how it's shared among the steps is unknown."], "members": [{"member": "Ru(0001)", "note": "Ru(cyclo[C(CHCH3)CHCHCHCHCH])(CH2CHCHCH2)* has a ring that lies on the slab, and holds its Ru by only one carbon, so it's well on the way to splitting.", "rev-vdW-DF2": -0.41, "r²SCAN+rVV10": -0.47, "optB88-vdW": -0.39, "RPBE": -0.73}, {"member": "Ru(10-11)", "note": "Ru(cyclo[C(CHCH3)CHCHCHCHCH])(CH2CHCHCH2)* is 0.19 eV higher in rev-vdW-DF2 in the lowest pose found with no bond past the usual limit.", "rev-vdW-DF2": -0.36, "r²SCAN+rVV10": -0.37, "optB88-vdW": -0.39, "RPBE": -0.47}], "agreement": {"margin": 0.05, "all methods but RPBE": {"on_each_member's_sign": {"agree": 2, "disagree": 0}, "on_each_pair's_order": {"agree": 0, "disagree": 0, "too_close_to_tell": 1}}, "all methods": {"on_each_member's_sign": {"agree": 2, "disagree": 0}, "on_each_pair's_order": {"agree": 0, "disagree": 0, "too_close_to_tell": 1}}, "r²SCAN+rVV10 against rev-vdW-DF2": {"on_each_member's_sign": {"agree": 2, "disagree": 0}, "on_each_pair's_order": {"agree": 0, "disagree": 0, "too_close_to_tell": 1}, "mean_difference": -0.035, "mean_absolute_difference_as_percent_of_the_mean_size": 9.1, "mean_absolute_difference_in_changes_between_members_as_percent_of_their_mean_size": null}, "optB88-vdW against rev-vdW-DF2": {"on_each_member's_sign": {"agree": 2, "disagree": 0}, "on_each_pair's_order": {"agree": 0, "disagree": 0, "too_close_to_tell": 1}, "mean_difference": -0.005, "mean_absolute_difference_as_percent_of_the_mean_size": 6.5, "mean_absolute_difference_in_changes_between_members_as_percent_of_their_mean_size": null}, "RPBE against rev-vdW-DF2": {"on_each_member's_sign": {"agree": 2, "disagree": 0}, "on_each_pair's_order": {"agree": 0, "disagree": 0, "too_close_to_tell": 1}, "mean_difference": -0.215, "mean_absolute_difference_as_percent_of_the_mean_size": 55.8, "mean_absolute_difference_in_changes_between_members_as_percent_of_their_mean_size": null}}}, {"quantity": "the barrier, as the rise from the reactants to the highest of them, the top and the products, in eV", "methods_and_checks": ["Plane-wave PAW DFT. rev-vdW-DF2 made the structures and vibrations, from starts that learned potentials proposed, and r²SCAN+rVV10, optB88-vdW and RPBE are single points on those structures. optB88-vdW is close kin to rev-vdW-DF2, so their agreement shows little, and RPBE has no dispersion, so it binds large fragments too weakly. A star marks what is adsorbed. Each fragment is alone in its cell on a clean face, where a film that grows is crowded and rough. Energies are electronic, with no zero-point energy unless they say so. Against 15 barriers of small molecules on Ru, Rh, Ir and NiAl, derived from measurements (three are those of functionals that match molecular beams, one of them RPBE), the mean absolute error was 0.41 eV (46% of the mean size) in rev-vdW-DF2, 0.50 (55%) in r²SCAN+rVV10, 0.35 (39%) in optB88-vdW and 0.16 (18%) in RPBE. On average rev-vdW-DF2 put the 7 from the gas 0.56 eV (77%) too low, the 5 splittings on the surface 0.29 eV (31%) too low and the 3 recombinations 0.28 eV (22%) too high. In rev-vdW-DF2, 29 differences between them of over 0.2 eV (0.87 on average) were 58% off, and 86% had the right sign. So rev-vdW-DF2 missed our pass mark (0.2 eV and 25%, with differences under 50% off and 85% right in sign). RPBE met it. Trends between faces are barely tested. No measured case had a halogen, a precursor or a large ligand, or was on Mo or a silicide. In all 26 whole reactions that were checked against tabulated enthalpies (of metal halides, carbonyls and RuO₄), all four methods put the way from the gaseous precursor to the film too far uphill, by a mean 1.6 to 1.9 eV a molecule (47% to 57% of the mean size). Their spread doesn't show this error, and how it's shared among the steps is unknown."], "members": [{"member": "Ru(0001)", "note": "Ru(cyclo[C(CHCH3)CHCHCHCHCH])(CH2CHCHCH2)* has a ring that lies on the slab, and holds its Ru by only one carbon, so it's well on the way to splitting. On a rigid slab the saddle has no imaginary mode, so its lowest one is left out of the rates. ", "rev-vdW-DF2": 0.44, "r²SCAN+rVV10": 0.44, "optB88-vdW": 0.42, "RPBE": 0.35}, {"member": "Ru(10-11)", "note": "On the lowest proposed path DFT found no saddle, and its products relaxed straight back to the reactants. The path may rise further, so the barrier is a lower bound for it. Ru(cyclo[C(CHCH3)CHCHCHCHCH])(CH2CHCHCH2)* is 0.19 eV higher in rev-vdW-DF2 in the lowest pose found with no bond past the usual limit.", "rev-vdW-DF2": 0.14, "r²SCAN+rVV10": 0.11, "optB88-vdW": 0.16, "RPBE": 0.19}], "agreement": {"margin": 0.05, "all methods but RPBE": {"on_each_member's_sign": {"agree": 2, "disagree": 0}, "on_each_pair's_order": {"agree": 1, "disagree": 0}}, "all methods": {"on_each_member's_sign": {"agree": 2, "disagree": 0}, "on_each_pair's_order": {"agree": 1, "disagree": 0}}, "r²SCAN+rVV10 against rev-vdW-DF2": {"on_each_member's_sign": {"agree": 2, "disagree": 0}, "on_each_pair's_order": {"agree": 1, "disagree": 0}, "mean_difference": -0.015, "mean_absolute_difference_as_percent_of_the_mean_size": 5.2, "mean_absolute_difference_in_changes_between_members_as_percent_of_their_mean_size": 10.0}, "optB88-vdW against rev-vdW-DF2": {"on_each_member's_sign": {"agree": 2, "disagree": 0}, "on_each_pair's_order": {"agree": 1, "disagree": 0}, "mean_difference": 0.0, "mean_absolute_difference_as_percent_of_the_mean_size": 6.9, "mean_absolute_difference_in_changes_between_members_as_percent_of_their_mean_size": 13.3}, "RPBE against rev-vdW-DF2": {"on_each_member's_sign": {"agree": 2, "disagree": 0}, "on_each_pair's_order": {"agree": 1, "disagree": 0}, "mean_difference": -0.02, "mean_absolute_difference_as_percent_of_the_mean_size": 24.1, "mean_absolute_difference_in_changes_between_members_as_percent_of_their_mean_size": 46.7}}}]}